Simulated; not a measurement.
{"formula": "KAgIrF6", "space_group": "P312", "property": "Mössbauer parameters", "of": {"nucleus": "193Ir"}, "method": {"name": "r²SCAN", "program": "our DFT code", "known_error": "In our tests its isomer shifts missed 7 measured ones by 0.12 mm/s on average, of a range of 2.5, but none was in an alloy."}, "notes": ["The parameters are for atoms at rest. They are calculated with harder PAW data than usual. Velocities are for the γ ray of 73 keV. The splitting has the sign of eQVzz, for the ground level's tabulated quadrupole moment Q of +751 mb (Stone, IAEA, INDC(NDS)-0833, 2021).", "The hyperfine field rests on the calculated magnetic order, leaves out its orbital and dipolar parts, which can be as large, and isn't given as a value. It has hardly been tested at this nucleus, and may be several times off.", "The isomer shift is against Ir metal, from the density at the nucleus by a straight line that is fitted to the measured shifts of 7 sites. So few sites make the known error itself unsure, and five of them are complex ions, which we calculated in salts of our own choice. We have compared this nucleus's splitting with measurement in only one oxide, where they agreed.", "Spin–orbit coupling is left out, which can move the gradients at and beside Ir. In our tests it moved some heavy elements' by next to nothing, and Bi's in Bi₂Se₃ by over half.", "The gradients are those of the magnetic state, whose order, uneven filling of the orbitals or slight distortion can give a site a gradient or an asymmetry that the structure's symmetry forbids.", "In our repeats, our DFT code's and VASP's largest splittings of this nucleus differed by over a quarter in 8 of 34 crystals.", "The gradient at Ir depends on how its open d shell is filled, which spin–orbit coupling, left out here, can change. In our tests on four salts of Fe with nearly degenerate d orbitals, the splittings were mostly 1.6 to 3 times too large.", "The remaining notes are on the crystal's structure and ground state.", "The magnetic orders were compared without spin–orbit coupling, which is strong on Ir, and can change which is lowest.", "r²SCAN can choose the wrong magnetic order, or give one to a crystal that really has none."], "caution": "The crystal's structure or ground state is in some doubt; see the notes after the results.", "values": {"sites": {"Ir": {"isomer_shift_mm_per_s": -1.69, "contact_hyperfine_field_T": null}}}, "structure": {"cell": {"a": 5.986, "c": 5.115}, "sites": [["K", "1a", 0, 0, 0], ["Ag", "1d", "1/3", "2/3", 0.5], ["Ir", "1f", "2/3", "1/3", 0.5], ["F", "6l", 0.3968, 0.061, 0.7107]], "relaxed_in": "r²SCAN", "starting_structure": "a calculated one from the Alexandria database"}, "ground_state": {"method": "r²SCAN", "program": "our DFT code", "energy_above_hull_meV_per_atom": 24, "magnetic_order": "antiferromagnetic", "kind_of_order_is_decided_in_this_method": false}, "notes_on_the_results": {"notes": ["At Ir the calculation gives a contact hyperfine field of size 41.4 T.", "By Löwdin's projections, Ir's d orbitals hold 6.75 electrons, and dxy + dx²−y² − (dxz + dyz)/2 − dz² is −0.12, with z along the axis of Vzz. These counts move charge from anions to cations, so they compare only between sites with like neighbours, and to about 0.03 electron. A positive imbalance makes Vzz more positive, but uneven p orbitals, which aren't counted, often outweigh it.", "The remaining notes are on the crystal's structure and ground state.", "The magnetic order is undecided, since the lowest states are too close to rank with confidence.", "Without a U, the gap in r²SCAN of a compound with moments on an open d shell can be several times too narrow.", "Spin–orbit coupling takes the ground state's largest spin moment from 0.51 to 0.28 μB."]}, "run_times": {"this_property": ["Our DFT code, r²SCAN single point with electric field gradients (18 atoms, 150 k-points, spin-polarised, 800 eV cutoff): 82 s on 16 vCPUs (Intel Xeon).", "Our DFT code, r²SCAN single point (18 atoms, 150 k-points, spin-polarised): 87 s on 16 vCPUs (Intel Xeon).", "Together these used 45 vCPU-minutes."]}}